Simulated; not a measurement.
{"formula": "AgScGeS3", "space_group": "Cmcm", "property": "band gap", "method": {"name": "HSE06, without phonons or spin–orbit coupling, but for the values that name the coupling", "program": "dft", "known_error": "In our tests on 80 compounds of Cu or Ag, HSE06 missed the measured gap by 0.35 eV on average, and was usually too narrow."}, "notes": ["HSE06's band edges were sought on its k-mesh, at points where the ground state's bands lie at or near their edges, and where its own levels pointed to a narrower gap. So a place that symmetry doesn't fix is usually taken from those bands, and is only rough.", "Coordinates of k are in the reciprocal axes of the conventional cell."], "values": {"band_gap_eV": 1.51, "gap_type": "indirect", "valence_top_at": "Γ", "conduction_bottom_at": "zone-boundary point k = (0, 1, 0)", "least_direct_gap_eV": 1.85, "least_direct_gap_at": "near k = (0, 0.5, 0)", "band_gap_with_spin_orbit_eV": 1.5}, "structure": {"cell": {"a": 3.67, "b": 13.746, "c": 10.032}, "sites": [["Ag", "4c", 0, 0.3298, 0.25], ["Sc", "4a", 0, 0, 0], ["Ge", "4c", 0, 0.6663, 0.25], ["S", "4c", 0, 0.0488, 0.25], ["S", "8f", 0, 0.3707, 0.0165]], "relaxed_in": "r²SCAN", "starting_structure": "a calculated one from the Open Quantum Materials Database"}, "ground_state": {"method": "r²SCAN", "program": "dft", "energy_above_hull_meV_per_atom": 94, "band_gap_eV": 1.08, "magnetic_order": "none"}, "notes_on_the_results": {"notes": ["The gap with spin–orbit coupling is HSE06's, less the 0.01 eV that the coupling takes from the gap in r²SCAN on this structure."]}, "run_times": {"this_property": ["HSE06 single point with band energies (12 atoms, 81 k-points, bands at 8 k-points): 29 s on 16 vCPUs (AMD EPYC).", "r²SCAN+SOC single point with band energies (12 atoms, 48 k-points, with a search for the band edges over many further k-points): 13 s on 16 vCPUs (AMD EPYC).", "Together these used 11 vCPU-minutes.", "Of these, the runs added for a study of the band edges with spin–orbit coupling (methods run: r²SCAN+SOC) used 3.5 vCPU-minutes.", "A calculation may also rest on runs that weren't added for it."]}}